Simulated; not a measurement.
{"formula": "CrF2", "space_group": "P2_1/c", "property": "electronic permittivity and Born charges", "method": {"name": "HSE06 perturbation theory, with the ions held, on the structure from r²SCAN+U (U = 1 eV on Cr), in its magnetic order", "program": "dft", "known_error": "In our tests of HSE06 on 15 magnetic insulators, beside four in which it gave no value or didn't finish, the electronic permittivity was typically 6% from the measured one, and no crystal's mean error was much over 10%, except in two compounds of Eu, whose values were 20 and 51% too high."}, "notes": ["The indices and the reflectance, at normal incidence, hold well below the gap and above the vibrations, and the polarisability is by Clausius and Mossotti's relation. A single permittivity is a mean over directions, and the single index and the reflectance follow from the mean electronic permittivity. The principal indices are listed lowest first, and the birefringence is their spread.", "Tensors have x along a and y in the plane of a and b, and a Born tensor is that of the atom at its site's listed position, with a row for each direction of the field.", "The structure's stability wasn't tested in HSE06.", "The remaining notes are on the crystal's structure and ground state.", "In our tests on five chlorides and bromides, the gap in r²SCAN with a U was up to 1.5 eV too narrow. We have tested no fluoride, whose gap may be several eV too narrow.", "r²SCAN+U can choose the wrong magnetic order, or give one to a crystal that really has none."], "caution": "The crystal's structure or ground state is in some doubt; see the notes after the results.", "structure": {"cell": {"a": 3.57, "b": 4.679, "c": 5.533, "beta": 122.04}, "sites": [["Cr", "2a", 0, 0, 0], ["F", "4e", 0.2473, 0.1969, 0.7949]], "relaxed_in": "r²SCAN+U (U = 1 eV on Cr)", "starting_structure": "a measured one from the Crystallography Open Database"}, "values": {"electronic_permittivity": 2.42, "refractive_index": 1.56, "principal_refractive_indices": [1.55, 1.554, 1.567], "birefringence": 0.017, "reflectance_below_the_gap": 0.047, "electronic_polarisability_Å3_per_formula_unit": 3.01, "electronic_permittivity_tensor": [[2.45, 0, -0.02], [0, 2.41, 0], [-0.02, 0, 2.41]], "born_charges_e": [{"site": "Cr", "mean": 2.23, "tensor": [[2.24, 0.16, -0.24], [0.23, 2.22, 0.28], [-0.23, 0.3, 2.22]]}, {"site": "F", "mean": -1.11, "tensor": [[-1.12, -0.12, 0.12], [-0.1, -1.11, 0.51], [0.11, 0.5, -1.11]]}]}, "measured": ["Measured: refractive index 1.511 (at 589 nm, middle principal value)."], "ground_state": {"method": "r²SCAN+U", "program": "dft", "energy_above_hull_meV_per_atom": 14, "magnetic_order": "ferromagnetic"}, "notes_on_the_results": {"notes": ["The remaining notes are on the crystal's structure and ground state.", "The lowest calculated mixture of competing phases rests on the fitted energy of Cr, with which that metal's compounds are usually off by 0.1 eV for each of its atoms, and seldom by over 0.3. Alloys and other metal-rich compounds of Cr are left out in r²SCAN+U, and one of them might lower the mixture."]}, "run_times": {"this_property": ["HSE06 single point (6 atoms, 48 k-points, spin-polarised): 27 s on 16 vCPUs (AMD EPYC).", "HSE06 DFPT permittivity and Born charges with their ground state (6 atoms, 48 k-points, further k-points of its own for the field's response, spin-polarised): 87 s on 16 vCPUs (AMD EPYC).", "Together these used 30 vCPU-minutes."]}}